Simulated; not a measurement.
{"formula": "Na3LiMo2O6", "space_group": "P-1", "property": "effective masses", "method": {"name": "r²SCAN+U without spin–orbit coupling or phonons, as the bare bands' conductivity masses, averaged over each edge's carriers at 300 K", "program": "The DFT code and BoltzTraP2 26.3.1"}, "notes": ["A carrier's mass is the harmonic mean over directions.", "The distance to the next band is the least at one k-point, among the states within 0.1 eV of the edge.", "The moments are held in their order, which a real crystal may have lost at 300 K. Another order, even of nearly the same energy, can halve or double a heavy mass.", "These masses can depend strongly on the U, and with the same U two codes differed by a quarter in one of our tests. Real carriers in such a crystal may hop as small polarons, which are left out.", "Coordinates of k are in the reciprocal axes of the conventional cell.", "The remaining notes are on the crystal's structure and ground state.", "The gap in r²SCAN+U may be too narrow, but a U on Mo or W can also open a gap in a crystal that is really a metal.", "r²SCAN+U can choose the wrong magnetic order, or give one to a crystal that really has none.", "With a U, an order of the d orbitals can distort a crystal far more than it really does."], "caution": "Some of these results are doubtful; see the notes after them.", "values": {"electron_mass_mₑ": 3.9, "electron_masses_by_direction_mₑ": {"at 13° from [110]": 2.4, "at 18° from [1−11]": 3.7, "at 19° from [1−1−1]": 11}, "electron_density_of_states_mass_mₑ": 4.1, "effective_density_of_conduction_states_at_300_K_per_cm3": 2.1e+20, "conduction_bottom_at": "zone-boundary point k = (0.5, 0.5, 0.5)", "distance_to_the_next_conduction_band_of_its_spin_eV": 1.14, "hole_mass_mₑ": 5.0, "hole_masses_by_direction_mₑ": {"at 8° from [1−10]": 2.4, "at 19° from the normal to the ab plane": 8.8, "at 9° from [111]": 14}, "hole_density_of_states_mass_mₑ": 5.7, "effective_density_of_valence_states_at_300_K_per_cm3": 3.4e+20, "valence_top_at": "zone-boundary point k = (0.5, 0.5, 0)", "distance_to_the_next_valence_band_of_its_spin_eV": 0.19}, "structure": {"cell": {"a": 5.318, "b": 5.32, "c": 5.635, "alpha": 81.05, "beta": 71.76, "gamma": 61.3}, "sites": [["Na", "1a", 0, 0, 0], ["Na", "2i", 0.3378, 0.3186, 0.0065], ["Li", "1f", 0.5, 0, 0.5], ["Mo", "2i", 0.1733, 0.6712, 0.5003], ["O", "2i", 0.0817, 0.3514, 0.6995], ["O", "2i", 0.2256, 0.9889, 0.2881], ["O", "2i", 0.417, 0.6533, 0.7138]], "relaxed_in": "r²SCAN+U (U = 2.7 eV on Mo)", "starting_structure": "a calculated one from the Alexandria database"}, "ground_state": {"method": "r²SCAN+U", "program": "dft", "energy_above_hull_meV_per_atom": 6, "magnetic_order": "antiferromagnetic"}, "notes_on_the_results": {"notes": ["The remaining notes are on the crystal's structure and ground state.", "The crystal's relaxation began in space group C2/m with 12 atoms in the primitive cell, and didn't keep that symmetry.", "Against the structure on which the magnetic orders were first compared, the lowest one's relaxation strains the crystal by up to 1.4%.", "A U works against bonds between atoms of Mo or W, and favours moments in their place. In this crystal, atoms of Mo or W have moments, and their polyhedra share edges or faces. Not all such neighbours really bond. But if these do, their moments, their couplings and the gap may be false, and a form with shorter bonds may be more stable. An oxide may also seem much more stable than it is: of 36 with such moments, the U lowered the energy above the hull in 28, and by over 100 meV per atom in 11."], "on_the_method": {"known_error": "We have no test on magnets or on bands as narrow as its electrons' and holes', whose masses depend strongly on the functional and the U, and whose real carriers often hop as small polarons."}}, "run_times": {"this_property": ["r²SCAN+U single point with band energies, 4 runs (12 atoms, 7×7×7 k-mesh, spin-polarised): from 46 s (bands at 320 k-points) to 88 s (bands at 299 k-points) on 16 vCPUs (Intel Xeon), summing to 4.0 min.", "BoltzTraP2, band interpolation and Boltzmann transport (12 atoms, 6 bands, 485 irreducible k-points): 6 s on 4 vCPUs (AMD EPYC).", "Together these used 64 vCPU-minutes."]}}